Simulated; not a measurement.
{"formula": "Ba2Au3GaSn4", "space_group": "P-4m2", "property": "plasma frequency and Fermi velocity", "method": {"name": "r²SCAN", "program": "The DFT code and BoltzTraP2 26.3.1", "known_error": "In our tests on 28 metals, its plasma frequencies missed the measured ones by 13% in the median and were mostly too high, most of all in the magnets Fe and FeSn, at 1.7 and 2.6 times the measured."}, "notes": ["BoltzTraP2 interpolated the bands from 1260 irreducible k-points. The sums over the Fermi surface are at 300 K, without spin–orbit coupling. The plasma frequency is Drude's, unscreened. All electrons are taken to have one mean free path λ, which isn't calculated. Correlations that make electrons heavier are left out."], "structure": {"cell": {"a": 4.831, "c": 11.302}, "sites": [["Ba", "2g", 0, 0.5, 0.244], ["Au", "1a", 0, 0, 0], ["Au", "2g", 0, 0.5, 0.6303], ["Ga", "1b", 0.5, 0.5, 0], ["Sn", "1c", 0.5, 0.5, 0.5], ["Sn", "1d", 0, 0, 0.5], ["Sn", "2g", 0, 0.5, 0.8724]], "relaxed_in": "r²SCAN", "starting_structure": "a calculated one from the Alexandria database"}, "values": {"plasma_frequency_eV": 4.12, "rms_fermi_velocity_1e5_m_per_s": 6.43, "resistivity_times_mean_free_path_1e-16_ohm_m2": 20.1, "lowest_plasma_frequency_eV": 2.54, "highest_plasma_frequency_eV": 4.71, "resistivity_times_mean_free_path_along_best_axis_1e-16_ohm_m2": 15.6, "resistivity_times_mean_free_path_along_worst_axis_1e-16_ohm_m2": 47.5}, "ground_state": {"method": "r²SCAN", "program": "dft", "energy_above_hull_meV_per_atom": 0, "magnetic_order": "none"}, "notes_on_the_results": {"notes": ["The plasma frequency is 4.71 eV in the ab plane and 2.54 along c, with a root mean square of 4.12. On their own k-mesh, these sums have 0.41 states per eV and atom at the Fermi level.", "The resistivity times λ is 15.6 × 10⁻¹⁶ Ω m² in the ab plane and 47.5 along c, with a harmonic mean of 20.1."]}, "run_times": {"this_property": ["r²SCAN single point with band energies (10 atoms, 192 k-points, bands at 40 k-points): 31 s on 4 vCPUs (AMD EPYC).", "r²SCAN single point with band energies, 8 runs (10 atoms, 192 k-points): from 14 s (bands at 90 k-points) to 65 s (bands at 1,260 k-points) on 16 vCPUs (AMD EPYC), summing to 5.0 min.", "BoltzTraP2, band interpolation and Boltzmann transport, 5 runs (10 atoms): from 7 s (5 bands, 40 irreducible k-points) to 20 s (6 bands, 1,260 irreducible k-points) on 4 vCPUs (AMD EPYC), summing to 51 s.", "Together these used 86 vCPU-minutes."]}}